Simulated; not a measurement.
{"formula": "MoC", "space_group": "P-6m2", "property": "Raman spectrum", "method": {"name": "harmonic modes at Γ, from force constants by perturbation theory in r²SCAN", "program": "The DFT code, with our own scripts for the modes and their symmetries", "known_error": "In our tests on 8 metals, half of 23 measured Raman lines were met within 2.1%, but three were 13 to 15% off."}, "notes": ["The lines' areas aren't calculated.", "The k-points can move a metal's low modes far: in our tests a denser mesh raised one by half in one metal, and made a large imaginary one real in another."], "caution": "Some of these results are doubtful; see the notes after them.", "structure": {"cell": {"a": 2.911, "c": 2.817}, "sites": [["Mo", "1a", 0, 0, 0], ["C", "1d", "1/3", "2/3", 0.5]], "relaxed_in": "r²SCAN", "starting_structure": "a calculated one from the Materials Project"}, "values": {"lines_allowed_by_symmetry": 1, "strongest_line_cm-1": 605, "strongest_line_percent_of_area": null, "strongest_line_efficiency_1e-9_per_cm_per_sr": null, "total_efficiency_1e-9_per_cm_per_sr": null, "lines": [{"frequency_cm-1": 605, "symmetry": "E′", "kinetic_energy_and_motion": "C 89%"}], "optical_modes_by_where_symmetry_allows_them": {"infrared": "A2″", "Raman and infrared": "E′"}}, "ground_state": {"method": "r²SCAN", "program": "dft", "energy_above_hull_meV_per_atom": 0, "magnetic_order": "none"}, "notes_on_the_results": {"notes": ["In r²SCAN the crystal has no gap, so any laser would be in resonance.", "A separate calculation of its harmonic spectrum, by frozen waves, found no imaginary mode at its own wavevectors."]}, "run_times": {"this_property": ["r²SCAN DFPT Γ-point phonons with their ground state (2 atoms, 11,132 k-points): 91 s on 16 vCPUs (AMD EPYC)."]}}